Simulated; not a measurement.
{"material": "A free film of rock salt (Fm-3m) MgO with (210) faces, 9 layers of cations thick, at its crystal's own lattice, bare", "series": ["A free film of rock salt (Fm-3m) MgO with (210) faces, at its crystal's own lattice, bare. What changes is the thickness."], "method": "Plane-wave PAW DFT in VASP 6.6.1, with static nuclei and a 600 eV cutoff, on a neutral periodic film of Mg9O9 with 14 Å of vacuum and a dipole correction. It was cut from the crystal's r²SCAN+rVV10 structure (indexed on a cell of 4.187, 4.187 and 4.187 Å at 90.0°, 90.0° and 90.0°), with a face of 4.187 × 5.128 Å at 65.9°. Energies are on a 2×4 k-mesh that is shifted off Γ. Levels are on a 4×4 one with Γ, which can miss a band's edge, and so are HSE06's energies, as differences from r²SCAN+rVV10's. One-shot HSE06 is HSE06's energy and levels on r²SCAN+rVV10's orbitals, without self-consistency. There is no vibrational energy, substrate or electrode. The learned potential PET-MAD, with an electrostatic term of ours, relaxed 155 arrangements of a face on 1 cut between the layers of cations, with the inside held, and then 10 whole films. With its steps, r²SCAN+rVV10 relaxed 1 structure. No larger cell was searched, and no other phase unless the film fell into it. Every atom was free, with no symmetry. The other functionals' values are single points on that structure and on its crystal's. By our own marks, a film keeps its phase if at most a twentieth of its middle layers' bonds break, as few are new, and as vectors they lie within 0.35 Å of the crystal's on average. A bond that moves by over 1.2 Å counts as broken.", "known_errors": ["r²SCAN+rVV10's bare surface energies, as means over Wulff shapes, against 17 measured on oxides, nearly all by calorimetry on powders: 28% off on average (our mark is 25%), and 7 are too large in size; the changes between them are 79% off (mark 50%), and 37 of 49 go the right way. This missed our marks. The measurements disagree too: monoclinic ZrO2 has 3.45 J/m² by its heat of solution (Radha et al., 2009), and 1.93 by that of adsorbing water (Drazin and Castro, 2015).", "r²SCAN+rVV10's shifts of the outer atoms, against 18 from diffraction on TiO2, Al2O3, MgO and ZnO: 64% off on average (our mark is 40%), and 12 are too large in size; 16 of 18 have the right sign. This missed our marks.", "The crystals' ionisation energies in HSE06, one-shot or self-consistent, against 9 from photoemission on oxides and GaN: 7% off on average (our mark is 10%), and 3 are too large in size; the changes between them are 71% off (mark 50%), and 24 of 27 go the right way. This missed our marks.", "A search with twice the effort, from another seed, found a lower form, by over 0.02 J/m², in 0 of 40 bare films that keep their phase. The largest gain was 0.00 J/m², or 0% of their mean surface energy.", "The records give the forms so found, but a film with no such start may have missed as much.", "In PBEsol, Quantum ESPRESSO's energies for each area differ from VASP's by 1.1% on average, in 82 of our bare films.", "On average over the 12 of our bare MgO films that had both, one-shot HSE06 differs from self-consistent HSE06 by 0.3% in the energy for each area, +0.18 eV (+3.1%) in the ionisation energy and +0.05 eV (+1.3%) in the gap."], "thickness_at_the_crystal's_density_nm": 0.84, "r²SCAN+rVV10_phase": "Of the 30 bonds that its middle has as cut, it has broken 0, and it has made 0 new. As vectors they lie 0.08 Å from the crystal's. The coordination there is 5.9. So it keeps its phase.", "energies": {"about": "The film's energy over that of its crystal, for the area of its two faces, so it's their mean.", "surface_energy_J_per_m2": {"r²SCAN+rVV10": 2.054, "r²SCAN": 1.864, "PBEsol": 1.746, "LDA": 1.937, "one-shot HSE06": 1.737, "HSE06": 1.731, "spread_as_percent_of_the_main_value": 16}, "the_compound's_usual_phase": "rock salt (Fm-3m)", "the_film's_energy_over_that_phase's_crystal_meV_per_cation": {"r²SCAN+rVV10": 558.2, "r²SCAN": 506.7, "PBEsol": 474.6, "LDA": 526.5, "one-shot HSE06": 472.3, "HSE06": 470.6}}, "r²SCAN+rVV10_stress": {"about": "The film's stress beyond its crystal's, as the mean of its two faces. It's positive where a face would shrink, and x is along the cell's first axis.", "surface_stress_N_per_m": {"xx": 4.85, "yy": -1.91, "xy": 0.0}}, "levels_eV": {"the_top's_vacuum_over_the_bottom's": {"r²SCAN+rVV10": 0.0, "r²SCAN": 0.0, "PBEsol": 0.0, "LDA": 0.0, "HSE06": 0.0}, "about_the_edges": "Against the vacuum beside each face. The film's own edges are its last filled and first empty levels, wherever in the film they lie. The crystal's edges are those of the bulk, placed by the mean potential at the middle layers' cations, so they leave out surface states and confinement.", "the_film's_own_edges": {"r²SCAN+rVV10": {"top": {"ionisation_energy": 5.57, "electron_affinity": 1.82}, "bottom": {"ionisation_energy": 5.57, "electron_affinity": 1.83}, "gap": 3.75}, "one-shot HSE06": {"top": {"ionisation_energy": 6.38, "electron_affinity": 1.73}, "bottom": {"ionisation_energy": 6.39, "electron_affinity": 1.73}, "gap": 4.66}, "HSE06": {"top": {"ionisation_energy": 6.22, "electron_affinity": 1.61}, "bottom": {"ionisation_energy": 6.22, "electron_affinity": 1.61}, "gap": 4.61}}, "the_crystal's_edges": {"r²SCAN+rVV10": {"top": {"ionisation_energy": 5.64, "electron_affinity": -0.11}, "bottom": {"ionisation_energy": 5.64, "electron_affinity": -0.11}, "gap": 5.75}, "one-shot HSE06": {"top": {"ionisation_energy": 6.42, "electron_affinity": -0.18}, "bottom": {"ionisation_energy": 6.42, "electron_affinity": -0.18}, "gap": 6.6}, "HSE06": {"top": {"ionisation_energy": 6.23, "electron_affinity": -0.41}, "bottom": {"ionisation_energy": 6.23, "electron_affinity": -0.41}, "gap": 6.63}}}, "r²SCAN+rVV10_structure": {"about": "Coordinations are Hoppe's effective ones, with their weighted bond lengths. An anion's charge is Bader's, with its hydrogens'. A face's anions are those down to 1.2 Å under its outer layer of cations.", "space_group_within_0.05_A": "C2/m", "its_cut_leaves_two_like_faces": true, "the_crystal": {"coordination": 6.0, "bond_A": 2.093, "bader_charge_e": 1.67, "anions": ["1 O on 6 cations at 2.09 Å, -1.67 e"]}, "layers_of_cations_from_the_top": {"coordination": [3.9, 4.9, 5.8, 5.9, 5.9, 5.9, 5.8, 4.9, 3.9], "bond_A": [2.031, 2.044, 2.094, 2.082, 2.11, 2.082, 2.094, 2.044, 2.031], "bader_charge_e": [1.67, 1.66, 1.67, 1.67, 1.67, 1.67, 1.67, 1.66, 1.67]}, "spacings_between_them_A": [0.952, 0.73, 1.091, 0.902, 0.902, 1.091, 0.73, 0.952], "their_changes_from_the_crystal's_percent": [1.7, -22.0, 16.6, -3.7, -3.7, 16.6, -22.0, 1.7], "each_face's_anions_and_any_foreign_ones_inside": {"top": ["1 O on 4 cations at 2.06 Å, -1.66 e", "1 O on 5 cations at 2.04 Å, -1.66 e"], "bottom": ["1 O on 4 cations at 2.06 Å, -1.66 e", "1 O on 5 cations at 2.04 Å, -1.66 e"]}, "cell_A": [[4.187, 0.0, 0.0], [2.093, 4.681, 0.0], [0.0, 0.0, 21.5]], "fractional_positions": {"O": "0.3830 0.2337 0.6750; 0.6982 0.6034 0.6274; 0.0002 0.9994 0.5914; 0.2999 0.4000 0.5420; 0.6000 0.7997 0.5000; 0.9001 0.1995 0.4581; 0.1999 0.6000 0.4086; 0.5018 0.9961 0.3726; 0.8170 0.3657 0.3250", "Mg": "0.8789 0.2420 0.6710; 0.2027 0.5943 0.6267; 0.5000 0.9997 0.5927; 0.7976 0.4046 0.5420; 0.1000 0.7997 0.5000; 0.4024 0.1948 0.4581; 0.7000 0.5997 0.4073; 0.9973 0.0052 0.3733; 0.3212 0.3574 0.3290"}}, "run_times": ["a crystal's r²SCAN+rVV10 relaxation in VASP, with steps from PET-MAD (2 atoms): 89 s on 8 vCPUs (AMD EPYC).", "a search of the faces with the learned potential PET-MAD, 2 runs (18 atoms): 60 to 102 s each on 16 vCPUs (AMD EPYC, Intel Xeon).", "a film's r²SCAN+rVV10 relaxation in VASP, with steps from PET-MAD (18 atoms): 160 s on 16 vCPUs (Intel Xeon).", "a film's single points in VASP, in r²SCAN+rVV10, r²SCAN, PBEsol and the LDA, with Bader's charges by critic2 (18 atoms): 255 s on 16 vCPUs (AMD EPYC).", "a film's one-shot HSE06 single point in VASP, after one in r²SCAN+rVV10 (18 atoms): 150 s on 16 vCPUs (AMD EPYC).", "a film's HSE06 single point in VASP, after one in r²SCAN+rVV10 (18 atoms): 490 s on 32 vCPUs (AMD EPYC).", "a crystal's single points in VASP, in r²SCAN+rVV10, r²SCAN, PBEsol and the LDA, with Bader's charges by critic2, 2 runs (2 atoms): 107 to 153 s each on 8 vCPUs (AMD EPYC).", "a crystal's one-shot HSE06 single point in VASP, after one in r²SCAN+rVV10, 2 runs (2 atoms): 71 to 108 s each on 8 vCPUs (AMD EPYC).", "a crystal's HSE06 single point in VASP, after one in r²SCAN+rVV10, 2 runs (2 atoms): 366 to 779 s each on 16 vCPUs (AMD EPYC)."]}